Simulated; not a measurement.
{"formula": "Fr2NaMgF6", "space_group": "Fm-3m", "property": "relaxed structure and formation energy", "method": {"name": "r²SCAN", "program": "our DFT code", "known_error": "On oxides and halides in our tests, it missed measured formation enthalpies by 0.07 eV per atom and volumes by 1% on average."}, "notes": ["A learned potential took the relaxation's first steps, and DFT finished it. No distortion of lower symmetry was looked for, except any that an order of spins or orbitals brings, so the crystal may be unstable against one.", "The values with spin–orbit coupling rest on a further run, with no atom moved and the spins started along c. All the others leave it out. In our tests on six compounds, our DFT code and VASP differed by 0.01 eV per atom on average in the coupling's effect on the formation energy.", "The hull is built from a list of measured and predicted phases of these elements, in the same method. Most of those were relaxed by a learned potential and then loosely by DFT, which in a few left the potential's cell as it was.", "The states at the Fermi level are averaged over about 0.1 eV.", "The formation energy is relative to bcc Fr (a calculated form, as the solid has never been made), bcc Na, hcp Mg and F₂ molecules.", "Our list of phases has no other structure of this formula, so none was compared.", "Nearly all the compounds of Fr from which the hull is built are copies of like elements' compounds, so a missing competing phase is likelier than usual.", "Francium has no stable isotope, so this crystal is radioactive.", "Without a U, r²SCAN can turn an insulating oxide or halide with moments into a metal.", "r²SCAN can give a metal moments that are too large, or that the real one lacks, and can choose the wrong order."], "values": {"formation_energy_eV_per_atom": -2.887, "energy_above_hull_meV_per_atom": 36, "band_gap_eV": 0.0, "states_at_fermi_level_per_eV_per_atom": 1.04, "unenhanced_sommerfeld_coefficient_mJ_per_K2_per_mol_of_atoms": 2.44, "density_g_per_cm3": 6.02, "volume_Å3_per_atom": 16.75, "magnetic_order": "ferromagnetic", "kind_of_order_is_decided_in_this_method": true, "net_moment_μB_per_formula_unit": 1.0, "formation_energy_with_spin_orbit_eV_per_atom": -2.919, "band_gap_with_spin_orbit_eV": 0.0, "states_at_fermi_level_with_spin_orbit_per_eV_per_atom": 1.11, "dimensions_of_bonding": 3, "is_polar": false, "nearest_neighbours_Å": {"Mg–F": 2.01, "Na–F": 2.37, "Fr–F": 3.1}, "neighbours": {"Fr": "12 F at 3.10 Å [FrF₁₂ cuboctahedron]", "Na": "6 F at 2.37 Å [NaF₆ octahedron]", "Mg": "6 F at 2.01 Å [MgF₆ octahedron]", "F": "1 Mg at 2.01 Å, 1 Na at 2.37 Å and 4 Fr at 3.10 Å"}, "shortest_distances_of_other_pairs_Å": {"Fr–Na": 3.79, "Fr–Mg": 3.79}, "lowest_mixture_of_other_formulas": [{"formula": "Fr4Mg3F10", "space_group": "Cmce", "share_of_atoms": 0.425, "formation_energy_eV_per_atom": -3.396, "structure_is_by_analogy": true}, {"formula": "FrF2", "space_group": "I4/mmm", "share_of_atoms": 0.3, "formation_energy_eV_per_atom": -1.992, "structure_is_by_analogy": true}, {"formula": "NaF", "space_group": "Fm-3m", "share_of_atoms": 0.15, "formation_energy_eV_per_atom": -2.951, "structure_is_from": "the Materials Project"}, {"formula": "NaMgF3", "space_group": "Pnma", "share_of_atoms": 0.125, "formation_energy_eV_per_atom": -3.513, "structure_is_from": "the Materials Project"}], "energy_above_that_mixture_meV_per_atom": 36}, "structure": {"cell": {"a": 8.75}, "sites": [["Fr", "8c", 0.25, 0.25, 0.25], ["Na", "4a", 0, 0, 0], ["Mg", "4b", 0.5, 0.5, 0.5], ["F", "24e", 0.2704, 0, 0]], "relaxed_in": "r²SCAN", "before_relaxation": {"source": "a guess, made by putting other elements into another crystal's structure, with its cell estimated from like compounds, by learned potentials and a fit to DFT's volumes", "space_group": "Fm-3m", "cell": {"a": 8.808}, "sites": [["Fr", "8c", 0.25, 0.25, 0.25], ["Na", "4a", 0, 0, 0], ["Mg", "4b", 0.5, 0.5, 0.5], ["F", "24e", 0.269, 0, 0]]}}, "notes_on_the_results": {"notes": ["Through its 6 F, Na shares corners with 6 Mg. Through its 6 F, Mg shares corners with 6 Na. That count leaves out Fr.", "The relaxed crystal is itself among the listed phases, one built by analogy with a form of Cs₂NaMgF₆."]}, "run_times": {"relaxation_and_ground_state": ["The learned potential PET-MAD, first guess at the structure, which DFT may not use (10 atoms): 11 s on 4 vCPUs (AMD EPYC).", "Our DFT code, r²SCAN single point, 10 runs: from 3 s (10 atoms, 5×5×5 k-mesh, light settings) to 45 s (20 atoms, 64 k-points, spin-polarised, light settings) on 4 vCPUs, summing to 3.1 min.", "Our DFT code, r²SCAN relaxation (10 atoms, 6×6×6 k-mesh, spin-polarised, 5 steps): 59 s on 16 vCPUs (Intel Xeon).", "Our DFT code, r²SCAN single point with band energies (10 atoms, 8×8×8 k-mesh, bands at 68 k-points, spin-polarised): 17 s on 16 vCPUs (Intel Xeon).", "Our DFT code, r²SCAN single point with band energies (10 atoms, 8×8×8 k-mesh, bands at 9 k-points, spin-polarised): 35 s on 4 vCPUs (Intel Xeon).", "Our DFT code, r²SCAN single point with density of states (10 atoms, 5×5×5 k-mesh, 10×10×10 k-mesh for the density of states, spin-polarised): 24 s on 4 vCPUs (Intel Xeon).", "Our DFT code, r²SCAN+SOC single point with density of states (10 atoms, 5×5×5 k-mesh, 10×10×10 k-mesh for the density of states): 2.0 min on 16 vCPUs (Intel Xeon).", "Together these used 70 vCPU-minutes."]}}